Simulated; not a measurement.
{"formula": "SnW3(PO4)6", "space_group": "P1", "property": "orbital make-up of the electronic states", "method": {"name": "r²SCAN+U (U = 3 eV on W), with Löwdin's projections of the states", "program": "our DFT code", "known_error": "In our tests on eleven compounds of Cr to Ni, VASP's U, which acts on other orbitals than our DFT code's, gave the d states 1 to 9 points more of the valence edge, in one made the lowest empty state another band's, and moved the d states' centre up by up to 0.4 eV and the anion's p down by up to 0.6 in the five where those were compared, while another choice of orbitals often changes a share by 10 to 60% of itself."}, "notes": ["Our DFT code projects the states on free atoms' orbitals, made orthogonal by Löwdin's method, and our own script averages over energy, so counts and shares are approximate.", "A shell's centre is the mean energy of the middle 80% of its filled states, over all its element's atoms, and its marks are the means around their 10% and 90% points. Its count includes its share of the bonds, so a formally empty shell has one too.", "Energies are from the valence-band top, and states are counted down to −12 eV, or −17 for Sn 5s. A shell may have gaps between its marks, so its centre is a mean and needn't be a level. Weight in a distant band can pull a mark far out, and the centre too.", "The U lowers the filled states of the shell that it acts on and raises the empty ones, so these figures depend on its size.", "The shares of the highest filled and the lowest empty state are means over any states that are degenerate with them. Those within 0.3 eV can differ, since a flatter band nearby can outweigh that state.", "The rest of the states lies in shells that aren't named, such as most elements' outer s, or in no orbital, as between the atoms. Most metals' empty p shells aren't projected on, so their neighbours' counts and shares take in part of that weight.", "These states are calculated without spin–orbit coupling, which would split Sn 5p and W 5d.", "The remaining notes are on the crystal's structure and ground state.", "The gap in r²SCAN+U may be too narrow, but a U on Mo or W can also open a gap in a crystal that is really a metal.", "The magnetic orders were compared without spin–orbit coupling, which is strong on W, and can change which is lowest.", "r²SCAN+U can choose the wrong magnetic order, or give one to a crystal that really has none.", "With a U, an order of the d orbitals can distort a crystal far more than it really does."], "caution": "Some of these results are doubtful; see the notes after them.", "values": {"filled_shells": {"Sn 5s": {"electrons_per_atom": 0.6, "centre_eV": -10.48, "lower_mark_eV": -11.7, "upper_mark_eV": -6.7}, "Sn 5p": {"electrons_per_atom": 0.9, "centre_eV": -7.74, "lower_mark_eV": -10.4, "upper_mark_eV": -4.4}, "W 5d": {"electrons_per_atom": 3.3, "centre_eV": -5.27, "lower_mark_eV": -9.8, "upper_mark_eV": -0.2}, "P 3p": {"electrons_per_atom": 1.0, "centre_eV": -7.22, "lower_mark_eV": -9.2, "upper_mark_eV": -4.1}, "O 2p": {"electrons_per_atom": 5.0, "centre_eV": -4.97, "lower_mark_eV": -9.0, "upper_mark_eV": -2.5}}, "shares_within_0.3_eV_of_the_valence_band_top_percent": {"W 5d": 57, "O 2p": 37, "P 3p": 2, "the rest": 4}, "shares_within_0.3_eV_of_the_conduction_band_bottom_percent": {"W 5d": 67, "O 2p": 25, "P 3p": 3, "the rest": 5}, "shares_of_the_highest_filled_state_percent": {"W 5d": 55, "O 2p": 40, "P 3p": 2, "the rest": 3}, "shares_of_the_lowest_empty_state_percent": {"W 5d": 68, "O 2p": 22, "P 3p": 5, "Sn 5s": 1, "the rest": 6}, "other_spins_edge_below_the_valence_band_top_eV": 2.16, "other_spins_edge_above_the_conduction_band_bottom_eV": 0.57, "top_and_bottom_have_opposite_spins": false}, "structure": {"cell": {"a": 8.566, "b": 8.582, "c": 8.921, "alpha": 118.7, "beta": 90.19, "gamma": 119.73}, "sites": [["Sn", "1a", 0, 0, 0], ["W", "1a", 0.2922, 0.5876, 0.8714], ["W", "1a", 0.5013, 0.9992, 0.5053], ["W", "1a", 0.7828, 0.5795, 0.3591], ["P", "1a", 0.1051, 0.7911, 0.1826], ["P", "1a", 0.1808, 0.7939, 0.686], ["P", "1a", 0.3916, 0.5062, 0.1889], ["P", "1a", 0.6162, 0.508, 0.6873], ["P", "1a", 0.6749, 0.0721, 0.1796], ["P", "1a", 0.8945, 0.0743, 0.6809], ["O", "1a", 0.0192, 0.6751, 0.5205], ["O", "1a", 0.0891, 0.274, 0.7309], ["O", "1a", 0.1206, 0.968, 0.1692], ["O", "1a", 0.1419, 0.6496, 0.0135], ["O", "1a", 0.1767, 0.9601, 0.8554], ["O", "1a", 0.1854, 0.6267, 0.7033], ["O", "1a", 0.1948, 0.3221, 0.153], ["O", "1a", 0.2626, 0.8986, 0.3502], ["O", "1a", 0.3688, 0.9243, 0.6551], ["O", "1a", 0.3964, 0.5583, 0.0464], ["O", "1a", 0.4482, 0.7078, 0.3734], ["O", "1a", 0.4565, 0.5422, 0.7436], ["O", "1a", 0.4941, 0.9029, 0.016], ["O", "1a", 0.542, 0.4613, 0.1926], ["O", "1a", 0.5501, 0.2879, 0.6485], ["O", "1a", 0.6265, 0.0624, 0.3448], ["O", "1a", 0.6277, 0.5121, 0.5212], ["O", "1a", 0.739, 0.2902, 0.2188], ["O", "1a", 0.7453, 0.1202, 0.6626], ["O", "1a", 0.7992, 0.6759, 0.845], ["O", "1a", 0.8282, 0.0309, 0.1515], ["O", "1a", 0.8614, 0.8857, 0.4995], ["O", "1a", 0.8774, 0.029, 0.8277], ["O", "1a", 0.9148, 0.6399, 0.183]], "relaxed_in": "r²SCAN+U (U = 3 eV on W)", "starting_structure": "a calculated one from the Materials Project"}, "ground_state": {"method": "r²SCAN+U", "program": "our DFT code", "energy_above_hull_meV_per_atom": 5, "magnetic_order": "ferromagnetic"}, "notes_on_the_results": {"notes": ["What a shell has below the lowest energy that is counted, as in the 2s bands of N, O and F, is left out, so its count can be short. That limit may run through a band here, so the marks and centres of Sn 5p may depend on it.", "The remaining notes are on the crystal's structure and ground state.", "The crystal's relaxation began in space group R3 with 34 atoms in the primitive cell, and didn't keep that symmetry.", "The electrons with a U may settle in several states, and this is the lowest that a search found in this cell."]}, "run_times": {"this_property": ["Our DFT code, r²SCAN+U single point with density of states (34 atoms, 4×4×4 k-mesh, 576-point k-mesh for the density of states, spin-polarised): 9.9 min on 16 vCPUs (AMD EPYC)."]}}